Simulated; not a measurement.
{"formula": "Cu2SiS3", "space_group": "Cc", "property": "core-level binding energy in X-ray photoemission", "of": {"line": "Si 2p3/2"}, "method": {"name": "HSE06 without the valence electrons' spin–orbit coupling, with a core electron taken out of one atom in a supercell of 60 atoms, and the valence electrons relaxed (ΔSCF)", "program": "dft", "known_error": "In our tests without moments, this calculation in HSE06 missed 25 measured lines of B to Ti by 0.45 eV on average, mostly on the low side."}, "notes": ["The hole leaves the supercell charged. The DFT code adds 0.26 eV for its periodic images, with the electrons' permittivity of 7.7 to 8.1 that it gives in r²SCAN.", "Counted from the valence band's top, an energy tells as much of that top as of the atom's charge, and a spectrum that is counted from the Fermi level would lie higher.", "The energies are the calculation's own, with no measured line to set their scale. In the supercell, the DFT code's search for a lower state of the electrons was off. Satellites, vibrations and surfaces are left out.", "The remaining notes are on the crystal's structure and ground state.", "r²SCAN puts Cu's and Ag's filled d levels too high, so such a compound's gap is typically 0.6 to 1.1 eV too narrow, and can close."], "values": {"binding_energy_from_the_valence_band_top_eV": 100.93, "counted_from": "the valence band's top"}, "structure": {"cell": {"a": 6.308, "b": 11.102, "c": 6.288, "beta": 108.31}, "sites": [["Cu", "4a", 0, 0.0875, 0], ["Cu", "4a", 0.0003, 0.2551, 0.4978], ["Si", "4a", 0.0216, 0.4152, 0.0203], ["S", "4a", 0.3716, 0.4158, 0.117], ["S", "4a", 0.3824, 0.2387, 0.6178], ["S", "4a", 0.3868, 0.0757, 0.1448]], "relaxed_in": "r²SCAN", "starting_structure": "a calculated one from the Materials Project"}, "ground_state": {"method": "r²SCAN", "program": "dft", "energy_above_hull_meV_per_atom": 6, "magnetic_order": "none"}, "notes_on_the_results": {"notes": ["The same calculation in plain r²SCAN gives 102.99 eV. Part of that difference is the core's own, and alike in all of the element's crystals."]}, "run_times": {"this_property": ["HSE06 single point (12 atoms, 45 k-points): 61 s on 16 vCPUs (AMD EPYC).", "r²SCAN DFPT permittivity and Born charges with their ground state (12 atoms, 96 k-points, 384-point k-mesh for the field's response in a reduced basis): 6.8 min on 16 vCPUs (Intel Xeon).", "pydefect, image-charge correction: 2 s on 4 vCPUs (Intel Xeon).", "HSE06 ΔSCF core-level binding energy from a ground state and a spin-polarised core-hole run (60 atoms, 9 k-points): 42 min on 32 vCPUs (AMD EPYC).", "r²SCAN single point (12 atoms, 45 k-points): 10 s on 4 vCPUs (AMD EPYC).", "r²SCAN ΔSCF core-level binding energy from a ground state and a spin-polarised core-hole run (60 atoms, 9 k-points): 3.2 min on 16 vCPUs (Intel Xeon).", "Together these used 25 vCPU-hours."]}}